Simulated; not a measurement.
{"formula": "Rb2LaSmO4", "space_group": "P2/m", "property": "refractive index and optical absorption", "method": {"name": "r²SCAN by independent particles, moved to HSE06's gap, without excitons, local fields, phonons or spin–orbit coupling", "program": "our DFT code", "known_error": "We have no test with 4f electrons held in the core, and in our tests on 54 other crystals with direct gaps over 1.2 eV, it missed the refractive index measured below the gap by 3% on average."}, "notes": ["The 4f electrons of Sm are held in the core, so every transition from or to them is missing, and the real crystal can absorb light below these onsets. r²SCAN misplaces the f levels of La, so the transitions from or to them are unreliable.", "Coordinates of k are in the reciprocal axes of the conventional cell.", "The remaining notes are on the crystal's structure and ground state.", "Sm is calculated as trivalent, with its 4f electrons held in the core, so their moment and levels are left out. Its PAW file is pslibrary's, regenerated with an added f projector that was set by agreement with VASP.", "Sm's empty 4f level may really lie below the conduction band, and narrow the gap.", "The gap in r²SCAN is usually too narrow, unless a real 4f level lies inside it."], "structure": {"cell": {"a": 6.342, "b": 3.657, "c": 6.874, "beta": 107.92}, "sites": [["Rb", "1a", 0, 0, 0], ["Rb", "1e", 0.5, 0.5, 0], ["La", "1f", 0, 0.5, 0.5], ["Sm", "1g", 0.5, 0, 0.5], ["O", "2m", 0.2352, 0, 0.6815], ["O", "2n", 0.2801, 0.5, 0.3191]], "relaxed_in": "r²SCAN", "starting_structure": "a calculated one from the Alexandria database"}, "values": {"refractive_index_at_long_wavelengths": 1.85, "electronic_permittivity": 3.42, "refractive_index_at_589_nm": 1.88, "refractive_index_at_589_nm_by_polarisation": {"perpendicular to the ab plane": 1.82, "along b": 1.91, "along a": 1.91}, "birefringence_at_long_wavelengths": 0.08, "birefringence_at_589_nm": 0.086, "abbe_number": 37, "onset_of_direct_absorption_at_1_per_μm_eV": 4.9, "onset_above_band_gap_eV": 0.22, "onset_of_direct_absorption_at_10_per_μm_eV": 5.4, "direct_absorption_at_589_nm_per_μm": 0, "efficiency_of_an_ideal_solar_cell_0.5_μm_thick_by_direct_absorption_percent": 0.0}, "ground_state": {"method": "r²SCAN", "program": "our DFT code", "energy_above_hull_meV_per_atom": 5, "magnetic_order_without_4f_moments": "none"}, "notes_on_the_results": {"notes": ["Every transition is moved up by 0.99 eV, which makes the least direct gap 4.68 eV, as in HSE06. That is also its band gap.", "The transition across r²SCAN's least direct gap, at the zone-boundary point k = (0.5, 0.5, −0.5), is weak: its Kane energy 2|p|²/m is 0.21 eV, as a mean over polarisations. The first transition at that point whose mean Kane energy is 1 eV or more lies 2.78 eV higher.", "Some polarisation reaches 1 per μm at 4.83 eV, and at 4.96 eV all of them do, a spread of 0.12 eV. The first polarisation lies along a and the last perpendicular to the ab plane, 87° apart.", "Up to 12 eV, the mean ε₂, smoothed by 0.1 eV, has peaks of 3.8 at 7.5 eV and 4.8 at 9.9 eV.", "The onsets share the error of HSE06's gap. In our tests on crystals other than halides to which it gave 4 to 6 eV, HSE06 missed 14 measured band gaps by 0.4 eV on average, nearly always too narrow, and 28 edges of absorption by as much, either way."]}, "run_times": {"this_property": ["Our DFT code, HSE06 single point with band energies (8 atoms, 45 k-points, bands at 8 k-points): 60 s on 16 vCPUs (Intel Xeon).", "Our DFT code, r²SCAN single point with independent-particle optics (8 atoms, 120 k-points, 60-point k-mesh for the optics, 80 bands, k·p interpolation between the k-points): 40 s on 4 vCPUs (Intel Xeon).", "Our DFT code, r²SCAN single point with independent-particle optics (8 atoms, 120 k-points, 1 k-point for the optics, 34 empty bands): 15 s on 4 vCPUs (Intel Xeon).", "Together these used 20 vCPU-minutes."]}}